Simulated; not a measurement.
{"material": "amorphous Zn₀.₆Ti₀.₄O₁.₄ on Si", "family": "amorphous insulators on silicon, germanium and other cubic channels", "design": {"channel": "Si", "host": "Zn", "guest": "Ti", "share": 0.4, "nitrogen": 0}, "what": "one periodic stack of amorphous Zn₀.₆Ti₀.₄O₁.₄ and Si(001), with two interfaces", "formula": "Ti22Zn33O93Si88", "method": "A stack is periodic, with two abrupt interfaces on Si(001), and has no native oxide, interlayer, hydrogen or fixed charge. The insulator has just enough extra anions to take the electrons of the faces' cut bonds. The insulator was melted and quenched between the faces by the learned potential PET-MAD, with every mass set to 25 u, under restraints that keep the channel whole, its back bonds free of anions, the anions apart and the film unpolarised. Then r²SCAN relaxed it for up to about eight steps at one k-point, with the channel's inner planes held, and lined up the two sides by the potentials at their atoms. The insulator's edges are medians over 6 cells of the glass alone, which PET-MAD quenched and r²SCAN relaxed. They are from PBE0 with 1/ε∞ of exact exchange, in one snapshot of PET-MAD's zero-point and 300 K vibrations. The channel's edges are HSE06's at r²SCAN's lattice, with the valence edge raised as spin–orbit coupling raises r²SCAN's. The code is our DFT code, but for the channel's lattice and spin–orbit shift and the glass's ε∞, which are VASP's.", "check_against_measurements": {"summary": "This method failed its check, against internal photoemission from one group on 12 channels and photoemission from seven groups on silicon. Between channels, a change in the insulator's conduction edge over the channel's valence edge was 0.68 eV off (root mean square), where 0.5 was allowed and predicting no change gives 0.70. A change of insulator was 0.69 eV off for electrons, against 0.64, and 0.87 for holes, against 0.92. Without silica, both were about twice as far off as predicting no change. Against internal photoemission, the conduction edges of insulators other than silica lay 0.5 eV too low on silicon, on average, and 0.5 eV too high on germanium. Barriers for holes were 0.7 eV too high on average, and Al₂O₃'s and HfO₂'s on silicon 0.9 to 2.3 eV too high. Nine of the alloy channels weren't compared, SiGe among them. The channel's gap, which the barrier for electrons subtracts, is unchecked, as are the density, the permittivity and the bonds.", "properties": {}}, "caveats": ["The potential feels no long-range field, and it sets where the ions near the interface end up, and so the interface's dipole. Melting eight pairs again in r²SCAN moved their mean barriers by up to 0.7 eV, and the standard errors leave that out.", "A stack has a gap if r²SCAN gives it over 0.3 eV at its one k-point. The others are averaged in, and the mean is unsound if they are the majority.", "By our own rule, a cell is partly crystallised if its cations' strongest Bragg peak is over half a perfect crystal's. Glassy ones have 0.15 to 0.4 of it, and some lie between.", "The hybrid's gaps of these glasses can miss those of real films by about 2 eV either way. Silica's is 9.9 eV against a measured 8.9 (Afanas'ev and Stesmans, 2000)."], "this_stack": {"electron_barrier_ev": 0.36, "hole_barrier_ev": 3.325, "r2scan_gap_at_one_k_point_ev": 0.644}, "mean_of_all_stacks": {"electron_barrier_ev": 0.514, "hole_barrier_ev": 3.17, "percent_with_a_gap": 100.0}, "partly_crystallised": false, "strongest_bragg_peak_of_the_cations": 0.202, "mean_atom_of_the_channel_faces": {"bonds_to_insulator_anions": 2.0, "bonds_to_insulator_cations": 0.0, "bonds_along_the_face": 0.0, "share_with_under_four_bonds": 0.0}, "largest_force_left_ev_angstrom": 0.843, "quench_ps": 14.7, "structure_from_learned_potential": {"lattice_angstrom": [[10.88, 0.0, 0.0], [0.0, 10.88, 0.0], [0.0, 0.0, 32.948]], "sites_fractional": [["Si", 0.9781, 0.9781, 0.4151], ["Si", 0.2736, 0.2658, 0.4165], ["Si", 0.0073, 0.524, 0.4117], ["Si", 0.2207, 0.7246, 0.4145], ["Si", 0.5229, 0.0211, 0.4139], ["Si", 0.7223, 0.234, 0.4068], ["Si", 0.4884, 0.4675, 0.4114], ["Si", 0.7792, 0.7597, 0.4158], ["Si", 0.1259, 0.3743, 0.3756], ["Si", 0.3734, 0.122, 0.3729], ["Si", 0.1226, 0.8732, 0.3731], ["Si", 0.3727, 0.6197, 0.3753], ["Si", 0.6197, 0.372, 0.3653], ["Si", 0.876, 0.122, 0.3727], ["Si", 0.6268, 0.8685, 0.3757], ["Si", 0.8756, 0.6286, 0.3683], ["Si", 0.0015, 0.2505, 0.3323], ["Si", 0.2483, 0.9983, 0.3316], ["Si", 0.0019, 0.753, 0.329], ["Si", 0.2484, 0.4984, 0.3317], ["Si", 0.4924, 0.244, 0.3283], ["Si", 0.7484, 0.9962, 0.3315], ["Si", 0.4985, 0.7473, 0.3331], ["Si", 0.7499, 0.5012, 0.329], ["Si", 0.125, 0.125, 0.2889], ["Si", 0.375, 0.375, 0.2889], ["Si", 0.125, 0.625, 0.2889], ["Si", 0.375, 0.875, 0.2889], ["Si", 0.625, 0.125, 0.2889], ["Si", 0.875, 0.375, 0.2889], ["Si", 0.625, 0.625, 0.2889], ["Si", 0.875, 0.875, 0.2889], ["Si", 0.0, 0.0, 0.2477], ["Si", 0.25, 0.25, 0.2477], ["Si", 0.0, 0.5, 0.2477], ["Si", 0.25, 0.75, 0.2477], ["Si", 0.5, 0.0, 0.2477], ["Si", 0.75, 0.25, 0.2477], ["Si", 0.5, 0.5, 0.2477], ["Si", 0.75, 0.75, 0.2477], ["Si", 0.125, 0.375, 0.2064], ["Si", 0.375, 0.125, 0.2064], ["Si", 0.125, 0.875, 0.2064], ["Si", 0.375, 0.625, 0.2064], ["Si", 0.625, 0.375, 0.2064], ["Si", 0.875, 0.125, 0.2064], ["Si", 0.625, 0.875, 0.2064], ["Si", 0.875, 0.625, 0.2064], ["Si", 0.0, 0.25, 0.1651], ["Si", 0.25, 0.0, 0.1651], ["Si", 0.0, 0.75, 0.1651], ["Si", 0.25, 0.5, 0.1651], ["Si", 0.5, 0.25, 0.1651], ["Si", 0.75, 0.0, 0.1651], ["Si", 0.5, 0.75, 0.1651], ["Si", 0.75, 0.5, 0.1651], ["Si", 0.125, 0.125, 0.1238], ["Si", 0.375, 0.375, 0.1238], ["Si", 0.125, 0.625, 0.1238], ["Si", 0.375, 0.875, 0.1238], ["Si", 0.625, 0.125, 0.1238], ["Si", 0.875, 0.375, 0.1238], ["Si", 0.625, 0.625, 0.1238], ["Si", 0.875, 0.875, 0.1238], ["Si", 0.003, 0.9975, 0.0827], ["Si", 0.2507, 0.2496, 0.0822], ["Si", 0.0016, 0.4979, 0.0808], ["Si", 0.2495, 0.7508, 0.0804], ["Si", 0.4982, 0.0017, 0.0812], ["Si", 0.7522, 0.2492, 0.0815], ["Si", 0.4998, 0.503, 0.0819], ["Si", 0.7489, 0.7488, 0.0822], ["Si", 0.13, 0.3736, 0.0393], ["Si", 0.3704, 0.123, 0.039], ["Si", 0.1243, 0.8763, 0.0383], ["Si", 0.3756, 0.6273, 0.0384], ["Si", 0.6277, 0.3771, 0.041], ["Si", 0.8834, 0.1251, 0.0415], ["Si", 0.6262, 0.8783, 0.0405], ["Si", 0.8709, 0.62, 0.0401], ["Si", 0.0198, 0.2329, 0.9977], ["Si", 0.2246, 0.0228, 0.9947], ["Si", 0.975, 0.7645, 0.0004], ["Si", 0.278, 0.4756, 0.9971], ["Si", 0.4842, 0.2704, 0.0019], ["Si", 0.7798, 0.9784, 0.0018], ["Si", 0.5203, 0.739, 0.9977], ["Si", 0.7242, 0.52, 0.996], ["Zn", 0.4272, 0.9413, 0.7423], ["Zn", 0.4077, 0.8987, 0.9256], ["O", 0.8382, 0.8023, 0.5568], ["Zn", 0.0868, 0.7481, 0.6312], ["O", 0.8755, 0.8715, 0.4285], ["O", 0.4807, 0.9793, 0.4577], ["O", 0.1074, 0.6971, 0.8842], ["O", 0.7607, 0.1911, 0.712], ["Zn", 0.3588, 0.3144, 0.678], ["O", 0.8315, 0.948, 0.7018], ["Zn", 0.0996, 0.5609, 0.9275], ["Ti", 0.9352, 0.4658, 0.8443], ["Zn", 0.0066, 0.8945, 0.5541], ["O", 0.625, 0.6325, 0.9902], ["O", 0.9737, 0.3653, 0.5919], ["O", 0.0591, 0.0835, 0.7605], ["O", 0.403, 0.6516, 0.6201], ["O", 0.6119, 0.125, 0.6413], ["O", 0.7684, 0.7445, 0.8919], ["O", 0.9051, 0.1066, 0.6134], ["Ti", 0.8996, 0.4901, 0.6396], ["Zn", 0.437, 0.5523, 0.4941], ["Zn", 0.7435, 0.1194, 0.598], ["Zn", 0.1461, 0.4352, 0.6072], ["O", 0.0006, 0.3387, 0.7652], ["O", 0.7354, 0.4952, 0.9468], ["O", 0.2066, 0.7311, 0.6768], ["O", 0.9074, 0.8171, 0.6406], ["Zn", 0.9213, 0.4858, 0.5492], ["Ti", 0.7611, 0.0402, 0.744], ["O", 0.8386, 0.9292, 0.783], ["Zn", 0.2811, 0.8975, 0.5642], ["Ti", 0.6453, 0.1355, 0.9267], ["O", 0.4703, 0.8821, 0.5377], ["O", 0.0422, 0.5779, 0.6225], ["O", 0.2718, 0.533, 0.4839], ["Zn", 0.3727, 0.6211, 0.758], ["Zn", 0.5611, 0.761, 0.6709], ["Zn", 0.8272, 0.3159, 0.7512], ["Zn", 0.4955, 0.4567, 0.8452], ["O", 0.4349, 0.7899, 0.7737], ["O", 0.744, 0.3209, 0.4465], ["O", 0.773, 0.1765, 0.7912], ["O", 0.6807, 0.7322, 0.7163], ["O", 0.9532, 0.298, 0.9608], ["O", 0.7279, 0.4553, 0.7402], ["O", 0.042, 0.5639, 0.8146], ["Zn", 0.1859, 0.4087, 0.5146], ["Zn", 0.9447, 0.0004, 0.6584], ["Zn", 0.5036, 0.7467, 0.5737], ["Zn", 0.1316, 0.7231, 0.7323], ["Zn", 0.6162, 0.8021, 0.7641], ["Zn", 0.6293, 0.643, 0.9197], ["O", 0.1551, 0.1915, 0.6073], ["O", 0.0602, 0.5458, 0.523], ["O", 0.4591, 0.6169, 0.7008], ["O", 0.8747, 0.8705, 0.9864], ["Ti", 0.4476, 0.7092, 0.8328], ["O", 0.3743, 0.9942, 0.6067], ["O", 0.1272, 0.8904, 0.5988], ["Ti", 0.1014, 0.4187, 0.7272], ["Zn", 0.3615, 0.1754, 0.8039], ["O", 0.2199, 0.2145, 0.4583], ["O", 0.2062, 0.242, 0.814], ["O", 0.734, 0.9926, 0.861], ["O", 0.0982, 0.2624, 0.5261], ["O", 0.7563, 0.4352, 0.5194], ["O", 0.2394, 0.5231, 0.9535], ["O", 0.7456, 0.2345, 0.8953], ["O", 0.388, 0.3629, 0.4249], ["O", 0.5148, 0.6034, 0.8739], ["O", 0.0367, 0.0421, 0.4541], ["Ti", 0.3216, 0.6133, 0.6669], ["O", 0.6309, 0.8077, 0.8236], ["Ti", 0.0542, 0.2118, 0.8051], ["O", 0.9994, 0.0642, 0.8341], ["O", 0.2148, 0.5533, 0.7349], ["O", 0.9523, 0.5035, 0.898], ["O", 0.6115, 0.9861, 0.7473], ["O", 0.6278, 0.1271, 0.4209], ["Ti", 0.5543, 0.9621, 0.8527], ["O", 0.2908, 0.658, 0.8246], ["O", 0.0075, 0.0652, 0.539], ["O", 0.011, 0.6961, 0.9585], ["Ti", 0.7969, 0.7249, 0.6044], ["O", 0.2776, 0.4338, 0.5672], ["O", 0.8149, 0.5649, 0.5887], ["O", 0.6353, 0.7682, 0.6159], ["O", 0.2654, 0.7721, 0.4588], ["O", 0.0378, 0.7906, 0.5051], ["O", 0.5261, 0.0373, 0.9025], ["Zn", 0.3573, 0.8999, 0.4865], ["O", 0.8116, 0.6181, 0.6617], ["Ti", 0.4575, 0.0392, 0.6508], ["O", 0.2808, 0.9664, 0.9544], ["O", 0.4275, 0.8504, 0.8651], ["Zn", 0.9347, 0.7155, 0.9068], ["Ti", 0.8408, 0.7648, 0.6952], ["Zn", 0.6791, 0.5263, 0.789], ["Ti", 0.1662, 0.6723, 0.5052], ["Zn", 0.2001, 0.0345, 0.6286], ["O", 0.4805, 0.3089, 0.8198], ["O", 0.1207, 0.1277, 0.9832], ["O", 0.6529, 0.158, 0.5509], ["O", 0.497, 0.5839, 0.5466], ["O", 0.5543, 0.226, 0.9604], ["O", 0.1998, 0.2853, 0.7151], ["O", 0.5283, 0.3779, 0.5938], ["O", 0.7715, 0.3589, 0.6443], ["Zn", 0.8424, 0.3691, 0.9246], ["Zn", 0.8719, 0.7481, 0.5002], ["O", 0.1146, 0.0235, 0.6813], ["O", 0.2452, 0.0102, 0.5156], ["O", 0.7624, 0.6818, 0.4595], ["O", 0.1059, 0.63, 0.4272], ["O", 0.4644, 0.9049, 0.6836], ["Zn", 0.5517, 0.0272, 0.5409], ["Ti", 0.7538, 0.4744, 0.4668], ["O", 0.3468, 0.1376, 0.6751], ["O", 0.5119, 0.5729, 0.7943], ["O", 0.1264, 0.8224, 0.7841], ["O", 0.2614, 0.7314, 0.5431], ["O", 0.29, 0.4539, 0.6494], ["O", 0.315, 0.0688, 0.7542], ["Ti", 0.0234, 0.1999, 0.5781], ["Ti", 0.788, 0.8395, 0.8466], ["Zn", 0.8379, 0.1506, 0.8513], ["O", 0.5331, 0.3502, 0.6883], ["O", 0.9588, 0.7199, 0.7258], ["Ti", 0.1215, 0.7002, 0.8307], ["O", 0.5019, 0.0676, 0.8166], ["Ti", 0.1253, 0.1119, 0.4975], ["O", 0.9567, 0.2975, 0.8438], ["Ti", 0.0015, 0.9396, 0.796], ["Zn", 0.6179, 0.2185, 0.8087], ["Zn", 0.6476, 0.3402, 0.5551], ["O", 0.3844, 0.3726, 0.9875], ["Ti", 0.6681, 0.264, 0.6711], ["O", 0.916, 0.4879, 0.4494], ["Ti", 0.1872, 0.1127, 0.7217], ["Zn", 0.6028, 0.5125, 0.7065], ["O", 0.9555, 0.8144, 0.8373], ["O", 0.7806, 0.4977, 0.8325], ["Ti", 0.417, 0.4958, 0.5875], ["O", 0.5055, 0.7722, 0.9494], ["O", 0.566, 0.5097, 0.4531], ["O", 0.9988, 0.4364, 0.6866], ["O", 0.7324, 0.038, 0.9592]]}, "structure_after_r2scan": {"lattice_angstrom": [[10.88, 0.0, 0.0], [0.0, 10.88, 0.0], [0.0, 0.0, 32.948]], "sites_fractional": [["Si", 0.9785, 0.9789, 0.4143], ["Si", 0.2741, 0.2726, 0.4168], ["Si", 0.0068, 0.5289, 0.4124], ["Si", 0.2218, 0.7249, 0.4132], ["Si", 0.5275, 0.0297, 0.4154], ["Si", 0.7248, 0.2386, 0.4058], ["Si", 0.4893, 0.4699, 0.4105], ["Si", 0.7783, 0.765, 0.4145], ["Si", 0.1245, 0.3772, 0.3765], ["Si", 0.3722, 0.1235, 0.3749], ["Si", 0.1223, 0.8737, 0.3729], ["Si", 0.3735, 0.6207, 0.3748], ["Si", 0.6196, 0.3731, 0.3646], ["Si", 0.8768, 0.1237, 0.3727], ["Si", 0.625, 0.8732, 0.3766], ["Si", 0.8752, 0.6307, 0.3685], ["Si", 0.0026, 0.2514, 0.3322], ["Si", 0.2495, 0.9993, 0.3317], ["Si", 0.0024, 0.7533, 0.3286], ["Si", 0.2481, 0.4985, 0.3316], ["Si", 0.4914, 0.2432, 0.3286], ["Si", 0.7487, 0.9978, 0.3316], ["Si", 0.4994, 0.7492, 0.3329], ["Si", 0.7507, 0.5019, 0.3287], ["Si", 0.125, 0.125, 0.2889], ["Si", 0.375, 0.375, 0.2889], ["Si", 0.125, 0.625, 0.2889], ["Si", 0.375, 0.875, 0.2889], ["Si", 0.625, 0.125, 0.2889], ["Si", 0.875, 0.375, 0.2889], ["Si", 0.625, 0.625, 0.2889], ["Si", 0.875, 0.875, 0.2889], ["Si", 0.0, 0.0, 0.2477], ["Si", 0.25, 0.25, 0.2477], ["Si", 0.0, 0.5, 0.2477], ["Si", 0.25, 0.75, 0.2477], ["Si", 0.5, 0.0, 0.2477], ["Si", 0.75, 0.25, 0.2477], ["Si", 0.5, 0.5, 0.2477], ["Si", 0.75, 0.75, 0.2477], ["Si", 0.125, 0.375, 0.2064], ["Si", 0.375, 0.125, 0.2064], ["Si", 0.125, 0.875, 0.2064], ["Si", 0.375, 0.625, 0.2064], ["Si", 0.625, 0.375, 0.2064], ["Si", 0.875, 0.125, 0.2064], ["Si", 0.625, 0.875, 0.2064], ["Si", 0.875, 0.625, 0.2064], ["Si", 0.0, 0.25, 0.1651], ["Si", 0.25, 0.0, 0.1651], ["Si", 0.0, 0.75, 0.1651], ["Si", 0.25, 0.5, 0.1651], ["Si", 0.5, 0.25, 0.1651], ["Si", 0.75, 0.0, 0.1651], ["Si", 0.5, 0.75, 0.1651], ["Si", 0.75, 0.5, 0.1651], ["Si", 0.125, 0.125, 0.1238], ["Si", 0.375, 0.375, 0.1238], ["Si", 0.125, 0.625, 0.1238], ["Si", 0.375, 0.875, 0.1238], ["Si", 0.625, 0.125, 0.1238], ["Si", 0.875, 0.375, 0.1238], ["Si", 0.625, 0.625, 0.1238], ["Si", 0.875, 0.875, 0.1238], ["Si", 0.0037, 0.9966, 0.083], ["Si", 0.2509, 0.2503, 0.0819], ["Si", 0.0014, 0.4982, 0.0811], ["Si", 0.2511, 0.7497, 0.0809], ["Si", 0.499, 0.0009, 0.0816], ["Si", 0.752, 0.2506, 0.0817], ["Si", 0.502, 0.5025, 0.0818], ["Si", 0.7484, 0.7502, 0.083], ["Si", 0.1279, 0.3745, 0.0389], ["Si", 0.3763, 0.1253, 0.0393], ["Si", 0.1288, 0.8765, 0.0389], ["Si", 0.3772, 0.6264, 0.0386], ["Si", 0.6324, 0.3815, 0.0399], ["Si", 0.8832, 0.126, 0.0427], ["Si", 0.626, 0.8768, 0.0405], ["Si", 0.8736, 0.6271, 0.0414], ["Si", 0.0228, 0.2263, 0.9989], ["Si", 0.2323, 0.0215, 0.997], ["Si", 0.9768, 0.7713, 0.0011], ["Si", 0.2762, 0.4774, 0.9981], ["Si", 0.4858, 0.2758, 0.0021], ["Si", 0.7785, 0.9816, 0.0036], ["Si", 0.5224, 0.7355, 0.9981], ["Si", 0.7337, 0.5289, 0.997], ["Zn", 0.435, 0.9535, 0.7377], ["Zn", 0.413, 0.9173, 0.9239], ["O", 0.8364, 0.8232, 0.5527], ["Zn", 0.0953, 0.7582, 0.6288], ["O", 0.8757, 0.8742, 0.431], ["O", 0.4893, 0.9955, 0.4621], ["O", 0.1364, 0.7256, 0.8793], ["O", 0.7674, 0.207, 0.706], ["Zn", 0.3616, 0.3155, 0.6714], ["O", 0.8314, 0.962, 0.6948], ["Zn", 0.1446, 0.6338, 0.9263], ["Ti", 0.9439, 0.4809, 0.8418], ["Zn", 0.0129, 0.8961, 0.5505], ["O", 0.6239, 0.6289, 0.9829], ["O", 0.972, 0.3765, 0.588], ["O", 0.064, 0.0966, 0.7565], ["O", 0.411, 0.6638, 0.6158], ["O", 0.6164, 0.1284, 0.635], ["O", 0.7571, 0.7433, 0.8957], ["O", 0.8949, 0.1196, 0.6092], ["Ti", 0.9103, 0.5013, 0.6345], ["Zn", 0.4405, 0.5573, 0.4943], ["Zn", 0.7376, 0.1093, 0.5882], ["Zn", 0.1364, 0.4819, 0.5815], ["O", 0.0055, 0.3493, 0.7605], ["O", 0.7857, 0.5046, 0.9511], ["O", 0.2151, 0.7391, 0.6739], ["O", 0.9173, 0.8308, 0.6359], ["Zn", 0.9118, 0.4831, 0.5415], ["Ti", 0.7672, 0.0553, 0.7375], ["O", 0.8465, 0.9459, 0.7742], ["Zn", 0.2917, 0.894, 0.5606], ["Ti", 0.6518, 0.1443, 0.9274], ["O", 0.4705, 0.8798, 0.5339], ["O", 0.0579, 0.5876, 0.6198], ["O", 0.2769, 0.5329, 0.4812], ["Zn", 0.376, 0.6339, 0.754], ["Zn", 0.573, 0.7675, 0.6684], ["Zn", 0.8323, 0.3297, 0.7456], ["Zn", 0.4895, 0.4649, 0.838], ["O", 0.4485, 0.8035, 0.7705], ["O", 0.7519, 0.3304, 0.444], ["O", 0.7765, 0.1884, 0.7864], ["O", 0.6915, 0.7487, 0.7135], ["O", 0.9554, 0.2726, 0.9593], ["O", 0.7253, 0.4657, 0.7406], ["O", 0.0599, 0.5699, 0.8139], ["Zn", 0.2044, 0.389, 0.5041], ["Zn", 0.9472, 0.0137, 0.6525], ["Zn", 0.5151, 0.7486, 0.57], ["Zn", 0.1378, 0.7333, 0.7284], ["Zn", 0.6312, 0.8229, 0.7613], ["Zn", 0.595, 0.6752, 0.9157], ["O", 0.1487, 0.1922, 0.6069], ["O", 0.073, 0.5345, 0.5261], ["O", 0.4674, 0.6251, 0.698], ["O", 0.8741, 0.8752, 0.9883], ["Ti", 0.4527, 0.7222, 0.8268], ["O", 0.3737, 0.9926, 0.6044], ["O", 0.1353, 0.8937, 0.5941], ["Ti", 0.1076, 0.4288, 0.7229], ["Zn", 0.3634, 0.1806, 0.7998], ["O", 0.2226, 0.2352, 0.4614], ["O", 0.207, 0.247, 0.811], ["O", 0.7449, 0.9893, 0.8602], ["O", 0.0983, 0.2649, 0.5258], ["O", 0.7504, 0.4401, 0.5174], ["O", 0.2353, 0.5279, 0.9549], ["O", 0.7546, 0.2367, 0.8949], ["O", 0.3927, 0.3638, 0.4257], ["O", 0.5084, 0.6081, 0.8691], ["O", 0.0419, 0.0444, 0.4529], ["Ti", 0.3337, 0.6233, 0.6618], ["O", 0.6443, 0.8117, 0.821], ["Ti", 0.0549, 0.2223, 0.8009], ["O", 0.9979, 0.0752, 0.8297], ["O", 0.2193, 0.5622, 0.7324], ["O", 0.9645, 0.5065, 0.8953], ["O", 0.6164, 0.0033, 0.7439], ["O", 0.6326, 0.1339, 0.4239], ["Ti", 0.5673, 0.9708, 0.8511], ["O", 0.2982, 0.6739, 0.8171], ["O", 0.0085, 0.0683, 0.5376], ["O", 0.01, 0.7073, 0.9574], ["Ti", 0.8053, 0.7397, 0.6002], ["O", 0.2926, 0.4281, 0.5614], ["O", 0.8323, 0.5827, 0.5839], ["O", 0.6432, 0.7757, 0.6132], ["O", 0.2683, 0.772, 0.4577], ["O", 0.0372, 0.7813, 0.5044], ["O", 0.5363, 0.0446, 0.9012], ["Zn", 0.3571, 0.8983, 0.4833], ["O", 0.8263, 0.6325, 0.6571], ["Ti", 0.4634, 0.0424, 0.646], ["O", 0.2847, 0.9649, 0.9559], ["O", 0.4447, 0.8554, 0.8639], ["Zn", 0.8853, 0.6482, 0.9211], ["Ti", 0.8479, 0.7773, 0.6907], ["Zn", 0.6895, 0.55, 0.7882], ["Ti", 0.1683, 0.6668, 0.5028], ["Zn", 0.2037, 0.0359, 0.6244], ["O", 0.4811, 0.3163, 0.8126], ["O", 0.1276, 0.1246, 0.9864], ["O", 0.6489, 0.1528, 0.5417], ["O", 0.5033, 0.5833, 0.5464], ["O", 0.5561, 0.2351, 0.9597], ["O", 0.205, 0.294, 0.71], ["O", 0.537, 0.3732, 0.5914], ["O", 0.7763, 0.3788, 0.6417], ["Zn", 0.8656, 0.3659, 0.9238], ["Zn", 0.8678, 0.7638, 0.4962], ["O", 0.1171, 0.0309, 0.6777], ["O", 0.2458, 0.0103, 0.5132], ["O", 0.7555, 0.6878, 0.4582], ["O", 0.1076, 0.6329, 0.4284], ["O", 0.4738, 0.9114, 0.6802], ["Zn", 0.5539, 0.0275, 0.5187], ["Ti", 0.7521, 0.4834, 0.4647], ["O", 0.3545, 0.1404, 0.6716], ["O", 0.5168, 0.5831, 0.7902], ["O", 0.1304, 0.8358, 0.7803], ["O", 0.2603, 0.7252, 0.5411], ["O", 0.3235, 0.4636, 0.6439], ["O", 0.3188, 0.0769, 0.7506], ["Ti", 0.0221, 0.2093, 0.5764], ["Ti", 0.7934, 0.8295, 0.8501], ["Zn", 0.8401, 0.1581, 0.8484], ["O", 0.5395, 0.3457, 0.6852], ["O", 0.9649, 0.7381, 0.7227], ["Ti", 0.1272, 0.7158, 0.827], ["O", 0.5087, 0.0756, 0.8156], ["Ti", 0.1241, 0.1124, 0.4971], ["O", 0.952, 0.3109, 0.8383], ["Ti", 0.0015, 0.949, 0.792], ["Zn", 0.6182, 0.2249, 0.801], ["Zn", 0.6415, 0.3314, 0.5483], ["O", 0.3812, 0.3732, 0.9878], ["Ti", 0.675, 0.2708, 0.6633], ["O", 0.9198, 0.4995, 0.4521], ["Ti", 0.1906, 0.1214, 0.7174], ["Zn", 0.5931, 0.5029, 0.7072], ["O", 0.9525, 0.8192, 0.8323], ["O", 0.7978, 0.5465, 0.8306], ["Ti", 0.4223, 0.4899, 0.5874], ["O", 0.4944, 0.7814, 0.9508], ["O", 0.5671, 0.5134, 0.4521], ["O", 0.0024, 0.4507, 0.6836], ["O", 0.7293, 0.0428, 0.9611]]}, "definitions": "The barrier for holes is the channel's valence edge less the insulator's, and that for electrons is the insulator's conduction edge less the channel's. By our own rule, the glass's valence edge passes over one filled level for every 20 anions, which in oxides usually puts it 0.2 to 0.7 eV under the highest, and with nitrogen can put it further. Its conduction edge passes over up to as many empty levels that are spread over fewer than ten atoms.", "run_times": ["r²SCAN and HSE06 on the channel's crystal in our DFT code (8 atoms): 26 s on 16 vCPUs (Intel Xeon).", "melt, quench and vibrations of the glass with PET-MAD, 6 runs (120 atoms): 2,623 to 2,769 s each on 4 vCPUs (AMD EPYC).", "r²SCAN relaxation of the glass in our DFT code, 6 runs (120 atoms): 228 to 1,535 s each on 16 vCPUs (AMD EPYC, Intel Xeon).", "levels of the glass in our DFT code, once with HSE06 and twice with dielectric-dependent PBE0, 6 runs (120 atoms): 412 to 1,030 s each on 16 vCPUs (AMD EPYC, Intel Xeon).", "melt and quench of the insulator on the channel with PET-MAD, 10 runs (236 atoms): 575 to 1,699 s each on 16 vCPUs (AMD EPYC, Intel Xeon).", "r²SCAN relaxation of the stack in our DFT code, 10 runs (236 atoms): 108 to 435 s each on 16 vCPUs (AMD EPYC, Intel Xeon)."]}